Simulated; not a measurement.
{"formula": "ZrSe2", "space_group": "P-3m1", "property": "point defect", "of": {"defect": "Al on Zr's site"}, "method": {"name": "r²SCAN+rVV10 supercell at one k-point, searched from several starting structures in PBEsol, corrected for its size, and set against HSE06's band edges", "program": "VASP 6.6.1, with our DFT code for the band edges and the permittivity, and pydefect 0.10.1 for the correction", "known_error": "Twenty-four acceptors' levels were 0.26 eV from measured ones on average, and mostly too deep; formation energies were 0.5 eV off for Schottky and Frenkel pairs, nearly all in halides, and a like calculation of neutral oxygen vacancies was 0.8 eV off."}, "notes": ["Charges from +1 to −1 were calculated, in a supercell of 54 atoms whose images lie 11.4 Å apart. There, at one mean-value k-point, away from Γ, VASP relaxed six defect structures with PBEsol, and then, with r²SCAN+rVV10, the best at each charge that the defect held. A relaxation stops, often at its first step in the second functional, once it is predicted to gain under 4 meV more in the first or 8 meV in the second, and that gain is counted. One that runs out of steps may have up to 50 meV left. The size correction (after Kumagai and Oba) uses a static permittivity of 7 to 58 by axis.", "Only the nearest neighbours are listed, so longer bonds may be left out."], "caution": "The crystal's structure or ground state is in some doubt; see the notes after the results.", "values": {"host_band_gap_eV": 0.96, "stable_charges": [0, -1], "transition_levels": [{"charges": "0/-1", "above_valence_band_eV": 0.01, "below_conduction_band_eV": 0.96, "kind": "shallow acceptor"}], "formation_energy_with_fermi_level_at_valence_band_top_eV": {"0": 1.21, "-1": 1.22}, "formation_energy_with_fermi_level_in_mid_gap_eV": 0.73, "growth_for_these_energies": {"favours_the_defect": "most", "chemical_potentials_from_elements_at_0_K_eV": {"Al": -2.08, "Zr": -4.18}, "in_equilibrium_with": ["solid ZrSe₃ from the Materials Project", "solid Al₂Se₃ from the Materials Project"]}}, "structure": {"cell": {"a": 3.788, "c": 6.183}, "sites": [["Zr", "1a", 0, 0, 0], ["Se", "2d", "1/3", "2/3", 0.2537]], "relaxed_in": "r²SCAN+rVV10", "starting_structure": "a calculated one from the Materials Project"}, "ground_state": {"method": "r²SCAN+rVV10", "program": "our DFT code", "energy_above_hull_meV_per_atom": 0, "magnetic_order": "none"}, "notes_on_the_results": {"notes": ["Aligned by the mean electrostatic potential, HSE06's valence-band top lies 0.19 eV below r²SCAN+rVV10's, and its conduction-band bottom 0.18 eV above r²SCAN+rVV10's, whose gap is 0.60 eV with the supercell's settings. Unless it is said below, a deep level stays put while those edges move, so its depth changes by that edge's shift.", "The level (0/−1) is shallow: no deeper state of its hole was found by a search that began in PBEsol, and a hydrogen-like model with a calculated band mass of 0.46 free-electron masses binds it by under 0.01 eV.", "At a charge of −1, it has 6 Se at 2.59 Å, where Zr had 6 Se at 2.69 Å.", "The remaining notes are on the crystal's structure and ground state.", "At its size, the gap in r²SCAN+rVV10 is typically 20 to 40% too narrow, by our tests, and can be under half the real one."]}, "run_times": {"this_property": ["Our DFT code, r²SCAN single point, 2 runs (3 atoms): 5 s (144 k-points) and 7 s (576 k-points) on 4 vCPUs (Intel Xeon).", "Our DFT code, r²SCAN single point with band energies, 4 runs (3 atoms): from 4 s (320 k-points, bands at 12 k-points) to 9 s (320 k-points, bands at 33 k-points) on 4 vCPUs, summing to 25 s.", "Our DFT code, HSE06 single point with band energies (3 atoms, 240 k-points, bands at 3 k-points): 26 s on 16 vCPUs (AMD EPYC).", "Our DFT code, r²SCAN DFPT Γ-point phonons, permittivity and Born charges with their ground state (3 atoms, 320 k-points, 1,352-point k-mesh for the density and further k-points of its own for the field's response): 45 s on 4 vCPUs (AMD EPYC).", "pydefect, finite-size charge corrections, 8 runs: 2 to 3 s each on 4 vCPUs, summing to 23 s.", "Its runs, timed or not, include those on the perfect crystal, and any on an element, but not those behind its hull of competing phases."]}}